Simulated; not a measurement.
{"formula": "K3Na2I5", "space_group": "Immm", "property": "effective masses", "method": {"name": "r²SCAN+rVV10 without spin–orbit coupling or phonons, as the bare bands' conductivity masses, averaged over each edge's carriers at 300 K", "program": "The DFT code and BoltzTraP2 26.3.1", "known_error": "In our tests against HSE06 with spin–orbit coupling, r²SCAN's mean masses were 8% off for the electrons of 12 semiconductors and 13% off for the holes of nine, which were mostly too light."}, "notes": ["A carrier's mass is the harmonic mean over directions.", "The distance to the next band is the least at one k-point, among the states within 0.1 eV of the edge.", "Spin–orbit coupling on its heavy atoms can change the masses markedly.", "The remaining notes are on the crystal's structure and ground state.", "The gap of a halide in r²SCAN+rVV10 is typically 25 to 35% too narrow, by our tests.", "With spin–orbit coupling a gap in r²SCAN+rVV10 is usually too narrow, so it needn't be nearer the real one than the gap without."], "values": {"electron_mass_mₑ": 0.32, "electron_masses_by_direction_mₑ": {"along a": 0.32, "along c": 0.32, "along b": 0.33}, "electron_density_of_states_mass_mₑ": 0.32, "effective_density_of_conduction_states_at_300_K_per_cm3": 4.4e+18, "conduction_bottom_at": "Γ", "distance_to_the_next_conduction_band_eV": 1.0, "hole_mass_mₑ": 2.7, "hole_masses_by_direction_mₑ": {"along a": 1.9, "along b": 2.2, "along c": 6.7}, "hole_density_of_states_mass_mₑ": 3.0, "effective_density_of_valence_states_at_300_K_per_cm3": 1.3e+20, "valence_top_at": "Γ", "distance_to_the_next_valence_band_eV": 0.0}, "structure": {"cell": {"a": 4.722, "b": 6.837, "c": 24.101}, "sites": [["K", "2a", 0, 0, 0], ["K", "4i", 0, 0, 0.3944], ["Na", "4i", 0, 0, 0.2018], ["I", "2d", 0.5, 0, 0.5], ["I", "4j", 0.5, 0, 0.1082], ["I", "4j", 0.5, 0, 0.2906]], "relaxed_in": "r²SCAN+rVV10", "starting_structure": "a calculated one, made by putting other elements into a structure from the Materials Project or the Crystallography Open Database and relaxing it with the learned potential PET-OMat"}, "ground_state": {"method": "r²SCAN+rVV10", "program": "dft", "energy_above_hull_meV_per_atom": 13, "magnetic_order": "none"}, "run_times": {"this_property": ["r²SCAN+rVV10 single point with band energies, 5 runs (10 atoms, 25 k-points): from 8 s (bands at 40 k-points) to 21 s (bands at 320 k-points) on 16 vCPUs (Intel Xeon), summing to 77 s.", "BoltzTraP2, band interpolation and Boltzmann transport (10 atoms, 10 bands, 181 irreducible k-points): 7 s on 4 vCPUs (AMD EPYC).", "Together these used 21 vCPU-minutes."]}}